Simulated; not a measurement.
{"formula": "Sr3Ga2O6", "space_group": "I4/mmm", "property": "point defect", "of": {"defect": "Li on Sr's site", "site": ["Sr", "4e", 0, 0, 0.1816]}, "method": {"name": "r²SCAN supercell at one k-point, searched from several starting structures in PBEsol, corrected for its size, and set against HSE06's band edges", "program": "VASP 6.6.1, with our DFT code for the band edges and the permittivity, and pydefect 0.10.1 for the correction", "known_error": "Twenty-four acceptors' levels were 0.26 eV from measured ones on average, and mostly too deep, and localised holes were up to 0.8 eV too deep; formation energies were 0.5 eV off for Schottky and Frenkel pairs, nearly all in halides, and a like calculation of neutral oxygen vacancies was 0.8 eV off."}, "notes": ["Charges from +1 to −1 were calculated, in a supercell of 99 atoms whose images lie 11.6 Å apart. There, at one mean-value k-point, away from Γ, VASP relaxed eleven defect structures with PBEsol, and then, with r²SCAN, the best at each charge that the defect held. A relaxation stops, often at its first step in the second functional, once it is predicted to gain under 4 meV more in the first or 8 meV in the second, and that gain is counted. One that runs out of steps may have up to 50 meV left. The size correction (after Kumagai and Oba) uses a static permittivity of 11.2 to 17.3 by axis. Of two sites it is on the one that is lowest at a charge of −1, by 0.29 eV in PBEsol. Its other charges were started only there, and on another site its levels may differ.", "O₂ is taken as no richer than at 1000 K and 1 bar, and all else is at 0 K.", "The remaining notes are on the crystal's structure and ground state.", "The gap in r²SCAN is typically 20 to 30% too narrow, by our tests."], "caution": "Some of these results are doubtful; see the notes after them.", "values": {"host_band_gap_eV": 2.85, "stable_charges": [0, -1], "further_charges_may_be_stable": true, "transition_levels": [{"charges": "0/-1", "above_valence_band_eV": 0.67, "below_conduction_band_eV": 2.18, "kind": "hole localised at the defect"}], "formation_energy_with_fermi_level_at_valence_band_top_eV": {"+1": 3.31, "0": 2.33, "-1": 3.0}, "formation_energy_with_fermi_level_in_mid_gap_eV": 1.57, "growth_for_these_energies": {"favours_the_defect": "most", "chemical_potentials_from_elements_at_0_K_eV": {"Li": -2.59, "Sr": -4.85}, "in_equilibrium_with": ["the phases into which the crystal would decompose, in its place", "O₂ gas at 1000 K and 1 bar", "solid Sr₂Ga₂O₅ from the Materials Project", "solid LiGaO₂ from the Materials Project"]}, "unpaired_electrons": {"0": 1, "-1": 0}, "capture_of_a_carrier": {"charge_before": 0, "captures": "electron", "zero_phonon_line_eV": 2.18, "relaxation_energy_eV": 0.88, "mean_phonon_energy_meV": 52, "huang_rhys_factor": 17.0, "classical_barrier_to_nonradiative_capture_eV": 0.47, "emission_peak_if_radiative_eV": 1.29, "emission_width_at_300_K_eV": 0.58}}, "structure": {"cell": {"a": 3.851, "c": 20.169}, "sites": [["Sr", "2a", 0, 0, 0], ["Sr", "4e", 0, 0, 0.1816], ["Ga", "4e", 0, 0, 0.3962], ["O", "4e", 0, 0, 0.3037], ["O", "8g", 0, 0.5, 0.0845]], "relaxed_in": "r²SCAN", "starting_structure": "a calculated one from the Open Quantum Materials Database"}, "ground_state": {"method": "r²SCAN", "program": "our DFT code", "energy_above_hull_meV_per_atom": 16, "magnetic_order": "none"}, "notes_on_the_results": {"notes": ["Aligned by the mean electrostatic potential, HSE06's valence-band top lies 0.83 eV below r²SCAN's, and its conduction-band bottom 0.26 eV above r²SCAN's, whose gap is 1.75 eV with the supercell's settings. Unless it is said below, a deep level stays put while those edges move, so its depth changes by that edge's shift.", "At the level (0/−1) the hole is localised on a single O (one with 2 Ga and 3 Sr neighbours). Its energy is taken from the orbital that it empties, in the distorted cell with that orbital filled, since r²SCAN would spread it out, and moves with the valence-band top from r²SCAN to HSE06. It isn't known whether the defect can turn positive, since no starting structure put a second hole into the first one's distortion.", "At a charge of −1, it has 3 O at 1.93 to 2.18 Å, where Sr had 9 O at 2.46 to 2.75 Å (of which 6 O are now 2.98 to 3.73 Å away), and lies 0.9 Å off the site. At a charge of 0 the defect has the localised hole. 55% of its orbital is on one O, with 22% in all on two more O nearby. The first O's 2 bonds to Ga, of 1.94 Å, lengthen by 0.07 Å, and its 3 bonds to Sr, of 2.50 to 2.71 Å, lengthen by between 0.03 and 0.11 Å.", "These energies put the crystal 16 meV per atom above its competing phases of other formulas, which is within the functional's error, so it is taken as level with them, which narrows the chemical potentials' range or fixes them.", "At a charge of 0 the defect can capture an electron from the conduction-band bottom, which frees 2.18 eV. The atoms then move, by 2.1 amu^½ Å in mass-weighted distance, and give 0.88 eV to phonons, so the emission peaks at 1.29 eV. Of that relaxation, 0.34 eV is the correction for the cell's size, mostly for the ions' polarisation beyond it. The motion and its forces are only those within the cell. By the forces that set off that motion, the phonons' mean energy is 52 meV, and so the Huang–Rhys factor is 17. That makes the band 0.50 eV wide at half its height in the cold, and 0.58 eV at 300 K. The two states' parabolas cross 0.47 eV up, which is the classical barrier to capture without light. Any error in HSE06's gap passes into these energies. Stiff modes rule the phonons' mean energy, so the Huang–Rhys factor is a lower bound. In our tests in GaN, this method's emission peaks were 0.15 to 0.9 eV too low.", "By this method a hole also traps itself in the perfect crystal, by perhaps 0.24 eV, so no more than the rest of its depth binds it to the defect.", "Only the nearest neighbours are listed, so longer bonds may be left out. HSE06 often makes so wide a gap too narrow, by a few tenths of an eV or, in the widest, by over 2 eV, so levels may lie further from one edge or both than is given, and one just inside the true gap may be missed. The edges' error also passes into the formation energies of charged states, and of those with a shallow or localised carrier."]}, "run_times": {"this_property": ["Our DFT code, r²SCAN single point (11 atoms, 72 k-points): 7 s on 4 vCPUs (AMD EPYC).", "Our DFT code, HSE06 single point with band energies (11 atoms, 72 k-points, bands at 1 k-point): 27 s on 16 vCPUs (AMD EPYC).", "Our DFT code, r²SCAN single point with band energies (11 atoms, 144 k-points, bands at 4 k-points): 6 s on 4 vCPUs (AMD EPYC).", "Our DFT code, r²SCAN DFPT Γ-point phonons, permittivity and Born charges with their ground state (11 atoms, 100 k-points, further k-points of its own for the field's response): 22 s on 16 vCPUs (AMD EPYC).", "pydefect, finite-size charge corrections, 23 runs: 2 to 4 s each on 4 vCPUs, summing to 57 s.", "Its runs, timed or not, include those on the perfect crystal, and any on an element, but not those behind its hull of competing phases."]}}